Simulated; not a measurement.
{"formula": "Pd3Ag4", "space_group": "Immm", "property": "optical response and colour of a metal", "method": {"name": "r²SCAN", "program": "dft", "known_error": "In our tests on 21 metals, its reflectance near 633 nm missed the measured one by 4 percentage points in the median, but by 19 to 28 in copper, TiN and AuAl₂, and in an earlier test by 38 in VN."}, "notes": ["The spectrum is that of independent particles, without local fields or spin–orbit coupling. The free electrons' damping isn't calculated, but taken as 0.1 eV. The transitions between bands are smeared by 0.1 eV, and their lifetimes, which would smooth peaks and dips, are left out.", "A reflectance is a flat surface's at normal incidence, and the colour is that of its mirror reflection in daylight. They and ε are means over polarisations. The film is free-standing and has that mean ε, and the sunlight is AM1.5G. The sphere is far smaller than the wavelength, and a value for a range is a mean over photon energy.", "r²SCAN puts the filled d bands of Ag too high, so any transitions from them begin too low, in a true metal by some tenths of an eV.", "The lowest plasmon is taken as the first energy at which ε₁ rises through zero with an ε₂ under 2, or under 5 if that zero is sharp."], "structure": {"cell": {"a": 2.85, "b": 3.981, "c": 19.929}, "sites": [["Pd", "2a", 0, 0, 0], ["Pd", "4i", 0, 0, 0.1424], ["Ag", "4i", 0, 0, 0.2868], ["Ag", "4i", 0, 0, 0.429]], "relaxed_in": "r²SCAN", "starting_structure": "a calculated one from the Alexandria database"}, "values": {"unscreened_plasma_energy_of_free_electrons_eV": 6.22, "least_unscreened_plasma_energy_over_polarisations_eV": 5.31, "polarisation_of_plasmon_and_onset": "along a", "lowest_plasmon_eV": null, "interband_onset_eV": null, "reflectance_percent": {"450 nm": 51, "550 nm": 55, "633 nm": 59, "650 nm": 60}, "permittivity_at_633_nm": {"ε1": -6.7, "ε2": 14}, "interband_ε2": {"0.5 eV": 13, "0.75 eV": 19, "1 eV": 22, "1.25 eV": 21, "1.5 eV": 17, "2 eV": 13, "3 eV": 9.9, "5 eV": 4.4}, "plasmonic_quality_−ε1/ε2_at_633_nm": 0.47, "colour_CIELAB": {"L*": 79, "a*": 2, "b*": 5, "C*": 5}, "sunlight_absorbed_by_an_opaque_piece_percent": 35, "daylight_through_a_10_nm_film_percent": 33, "width_of_hyperbolic_range_eV": 0.0, "absorption_of_a_small_sphere_in_water_um2_per_um3": {"400 to 700 nm": 22, "700 to 1350 nm": 5.9}, "mean_interband_ε2_from_800_to_2500_nm": 19}, "ground_state": {"method": "r²SCAN", "program": "dft", "energy_above_hull_meV_per_atom": 6, "magnetic_order": "none"}, "notes_on_the_results": {"notes": ["The free electrons' plasma energy is 6.22 eV (6.8 along a, 6.4 along b and 5.3 along c). The plasmon is given for light polarised along a, where the crystal conducts best. That polarisation's ε₁ first rises through zero at 6.61 eV, but with an ε₂ of 2.6 that is too damped to count as a plasmon. With such a loss a zero counts only if its width is under a fifth of its energy, and this one's width is more than that energy. That polarisation has no plasmon up to 24 eV.", "Up to 8 eV, the mean ε₂ of the transitions between bands has a local peak of 23 at 1.1 eV. For light polarised along a, the ε₂ of the transitions between bands is already over 1 at 0.3 eV, the lowest energy that is looked at, so no onset is given.", "At 633 nm, depending on the polarisation, it reflects 54% along a, 61% along b and 62% along c, a contrast of 9 points by the unrounded values.", "The absorption of a small sphere of it in water has no strong, clear peak between 0.5 and 5 eV, but rises to 104 μm² per μm³ by 5 eV. The sphere's plasmon needs ε₁ near −3.5 and a small ε₂.", "From 6.61 eV to 6.83 eV, ε₁ is negative for one polarisation and positive for another. But to count as hyperbolic it has to be larger in size than ε₂ in both, and no such range is 0.05 eV wide. Within that stretch it comes nearest at 6.75 eV, where ε is 0.10 + 2.5i along a, −0.08 + 2.3i along b and 0.06 + 2.3i along c."]}, "run_times": {"this_property": ["r²SCAN single point with independent-particle optics (7 atoms, 640 k-points, 50 empty bands): 53 min on 4 vCPUs (AMD EPYC)."]}}